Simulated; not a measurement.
{"formula": "LiYF4", "space_group": "I4_1/a", "property": "an insulator's gap by self-consistent GW, the same whatever the starting functional", "method": {"name": "QSGW, starting from the crystal as relaxed in r²SCAN", "program": "VASP 6.6.1; our DFT code", "as_run": ["QSGW, by VASP on top of our DFT code's G₀W₀, on the structure that r²SCAN relaxed in our DFT code, without spin–orbit coupling or phonons. Starting from HSE06, the levels and orbitals are iterated in both G and the screening."], "by_quantity": ["band gap, least direct gap: QSGW"], "in_general": "Quasiparticle self-consistent GW iterates the levels and orbitals until they reproduce themselves, so it doesn't depend on the starting functional. Its screening lacks the attraction between electrons and holes and is too weak, so its gaps were 0.55 eV wider than measured ones on average over 154 crystals (Großmann and colleagues, 2025). Spin–orbit coupling and phonons, which both narrow gaps, are left out. Our DFT code calculates the first step and VASP the further cycles. Our own scripts extrapolate the first step in plane waves and k-points, add the cycles' change, corrected for their coarse mesh, and interpolate onto denser bands."}, "notes": ["QSGW, by VASP on top of our DFT code's G₀W₀, on the structure that r²SCAN relaxed in our DFT code, without spin–orbit coupling or phonons. Starting from HSE06, the levels and orbitals are iterated in both G and the screening."], "caution": "Some of these results are doubtful; see the notes after them.", "values": {"band_gap_by_QSGW_in_eV": 14.76, "least_direct_gap_by_QSGW_in_eV": 14.76}, "structure": {"origin_choice": 2, "cell": {"a": 5.158, "c": 10.728}, "sites": [["Li", "4a", 0, 0.25, 0.125], ["Y", "4b", 0, 0.25, 0.625], ["F", "16f", 0.1636, 0.0306, 0.7941]], "relaxed_in": "r²SCAN", "starting_structure": "a measured one from the Crystallography Open Database"}, "notes_on_the_results": {"notes": ["Band gap by QSGW: 14.76 eV, direct, at Γ. Other k-points, in another valley or along a flat band, lie so near an edge in energy that whether the gap is direct is too close to tell.", "Between the two edge states HSE06 gives a gap of 10.34 eV, one step of GW from it gives 13.11 and QSGW gives 14.76."], "on_the_method": {"caveats": ["The numerical error is about ±0.20 eV, its largest part from the first step's extrapolations."], "uncertainty_of_the_calculation": {"band gap": "0.2 eV"}}}, "run_times": {"this_calculation": ["Our DFT code, G₀W₀@HSE06 quasiparticle energies with their ground state, 2 runs (12 atoms, 366 bands, 100 eV screening cutoff): 4.2 min (16 k-points) and 8.2 min (32 k-points) on 4 vCPUs (AMD EPYC).", "Our DFT code, G₀W₀@r²SCAN quasiparticle energies with their ground state, 3 runs (12 atoms, 2×2×2 k-mesh): from 60 s (366 bands, 100 eV screening cutoff) to 3.5 min (729 bands, 165 eV screening cutoff) on 4 vCPUs (AMD EPYC), summing to 6.2 min.", "Our DFT code, G₀W₀@r²SCAN quasiparticle energies with their ground state (12 atoms, 2×2×2 k-mesh, 1,401 bands, 260 eV screening cutoff): 8.2 min on 16 vCPUs (AMD EPYC).", "Our DFT code, r²SCAN single point with band energies (12 atoms, 75 k-points, bands at 4 k-points): 3 s on 4 vCPUs (AMD EPYC)."]}}